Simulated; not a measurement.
{"formula": "KSrCrCl6", "space_group": "P-31c", "property": "Bader charges", "method": {"name": "r²SCAN+U+rVV10 (U = 1 eV on Cr), with Bader's analysis of the density", "program": "our DFT code", "known_error": "In our tests on over 100 crystals, our DFT code's and VASP's mean charges of an element differed by 0.01 e in the median, and by about 0.3 e at most, in perchlorates, where our DFT code's match a calculation with all the electrons."}, "notes": ["A Bader charge is not an oxidation state: in a salt it's usually smaller, and in an alloy it also counts how the atoms share the space.", "Our own script averages the atoms' charges, and gives any maximum of the density on a bond between two like atoms of a non-metal or metalloid to those atoms.", "The remaining notes are on the crystal's structure and ground state.", "In our tests on five chlorides and bromides, the gap in r²SCAN with a U was up to 1.5 eV too narrow.", "r²SCAN+U+rVV10 can choose the wrong magnetic order, or give one to a crystal that really has none."], "caution": "The crystal's structure or ground state is in some doubt; see the notes after the results.", "structure": {"cell": {"a": 6.984, "c": 12.174}, "sites": [["K", "2b", 0, 0, 0], ["Sr", "2c", "1/3", "2/3", 0.25], ["Cr", "2d", "2/3", "1/3", 0.25], ["Cl", "12i", 0.0553, 0.395, 0.6361]], "relaxed_in": "r²SCAN+U+rVV10 (U = 1 eV on Cr)", "starting_structure": "a calculated one from the Alexandria database"}, "values": {"mean_charges_e": {"K": 0.87, "Sr": 1.64, "Cr": 1.68, "Cl": -0.7}, "mean_basin_volumes_Å3": {"K": 21.4, "Sr": 19.3, "Cr": 9.2, "Cl": 33.7}}, "ground_state": {"method": "r²SCAN+U+rVV10", "program": "our DFT code", "energy_above_hull_meV_per_atom": 56, "magnetic_order": "ferromagnetic", "kind_of_order_is_decided_in_this_method": false}, "notes_on_the_results": {"notes": ["The remaining notes are on the crystal's structure and ground state.", "The magnetic order is undecided, since the lowest states are too close to rank with confidence."]}, "run_times": {"this_property": ["Our DFT code, r²SCAN+U+rVV10 single point with Bader charges (18 atoms, 108 k-points, spin-polarised): 27 s on 16 vCPUs (Intel Xeon)."]}}